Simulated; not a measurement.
{"formula": "Nb2Co3Rh3", "space_group": "Pmmm", "property": "Bader charges", "method": {"name": "r²SCAN, with Bader's analysis of the density", "program": "our DFT code", "known_error": "In our tests on over 100 crystals, our DFT code's and VASP's mean charges of an element differed by 0.01 e in the median, and by about 0.3 e at most, in perchlorates, where our DFT code's match a calculation with all the electrons."}, "notes": ["Sites are numbered by element in the order of the structure's list, and are given only where an element's atoms differ by 0.05 e or more.", "A Bader charge is not an oxidation state: in a salt it's usually smaller, and in an alloy it also counts how the atoms share the space.", "Our own script averages the atoms' charges, and gives any maximum of the density on a bond between two like atoms of a non-metal or metalloid to those atoms.", "Electrons between the atoms, as in an electride, count as an atom's unless the density has a maximum there.", "The remaining notes are on the crystal's structure and ground state.", "r²SCAN puts the magnetic metals Cr, Fe and Co too low in energy beside many of their compounds, so one that has been made can seem unstable, most of all where that element is among its competing phases.", "r²SCAN can give a metal moments that are too large, or that the real one lacks, and can choose the wrong order."], "values": {"mean_charges_e": {"Nb": 1.35, "Co": -0.13, "Rh": -0.77}, "charges_of_unlike_sites_e": {"Co1": -0.23, "Co2": -0.18, "Co3": 0.02, "Rh1": -0.7, "Rh2": -0.8}, "mean_basin_volumes_Å3": {"Nb": 12.2, "Co": 11.8, "Rh": 16.0}}, "structure": {"cell": {"a": 3.716, "b": 3.772, "c": 7.681}, "sites": [["Nb", "2q", 0, 0, 0.2436], ["Co", "1b", 0.5, 0, 0], ["Co", "1e", 0, 0.5, 0], ["Co", "1g", 0, 0.5, 0.5], ["Rh", "1d", 0.5, 0, 0.5], ["Rh", "2t", 0.5, 0.5, 0.2421]], "relaxed_in": "r²SCAN", "starting_structure": "a calculated one from the Alexandria database"}, "ground_state": {"method": "r²SCAN", "program": "our DFT code", "energy_above_hull_meV_per_atom": 28, "magnetic_order": "ferromagnetic"}, "run_times": {"this_property": ["Our DFT code, r²SCAN single point with Bader charges (8 atoms, 800 k-points, spin-polarised): 55 s on 16 vCPUs (AMD EPYC)."]}}